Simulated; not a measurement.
{"formula": "NaPdPtO4", "space_group": "Imma", "property": "a calculation that gave no result", "of": {"calculation": "magnetocrystalline anisotropy", "settings": {"functional": "r2SCAN", "self-consistent": false}}, "method": {"name": "magnetocrystalline anisotropy, for the crystal as relaxed in r²SCAN", "program": "dft"}, "notes": ["The remaining notes are on the crystal's structure and ground state.", "r²SCAN can choose the wrong magnetic order, or give one to a crystal that really has none."], "caution": "The crystal's structure or ground state is in some doubt; see the notes after the results.", "structure": {"cell": {"a": 6.096, "b": 6.227, "c": 9.413}, "sites": [["Na", "4e", 0, 0.25, 0.6407], ["Pd", "4c", 0.25, 0.25, 0.25], ["Pt", "4a", 0, 0, 0], ["O", "8h", 0, 0.0361, 0.213], ["O", "8i", 0.2118, 0.25, 0.0046]], "relaxed_in": "r²SCAN", "starting_structure": "a calculated one from the Alexandria database"}, "ground_state": {"method": "r²SCAN", "program": "dft", "energy_above_hull_meV_per_atom": 22, "magnetic_order": "antiferromagnetic"}, "notes_on_the_results": {"notes": ["The anisotropy is not settled, since the spins' response to spin–orbit coupling could not be solved in second variation. Self-consistent runs, which don't need that response, weren't made.", "The remaining notes are on the crystal's structure and ground state.", "Without a U, the gap in r²SCAN of a compound with moments on an open d shell can be several times too narrow."]}, "run_times": {"this_calculation": ["r²SCAN single point with force-theorem magnetic anisotropy, stopped by an error (28 atoms, 54 k-points, spin-polarised): 60 s on 16 vCPUs (Intel Xeon).", "r²SCAN single point (28 atoms, 54 k-points, spin-polarised): 46 s on 16 vCPUs (Intel Xeon).", "pymatgen, Ewald sums of magnetic dipoles: 2 s on 4 vCPUs (AMD EPYC).", "Together these used 28 vCPU-minutes."]}}